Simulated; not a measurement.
{"formula": "TiO(SeO4)", "space_group": "Pnma", "property": "band gap under pressure", "method": {"name": "r²SCAN, from cells of slightly less and more volume with the shape and atoms relaxed, at 0 K", "program": "dft", "known_error": "In our tests of r²SCAN on nine mostly stiff crystals without moments, the gap's dE/d ln V was on average 1.0 eV from the measured one and its dE/dP 7 meV per GPa, though a soft crystal's error per GPa can be many times that."}, "notes": ["The remaining notes are on the crystal's structure and ground state.", "The gap in r²SCAN is typically 20 to 30% too narrow, by our tests."], "caution": "Some of these results are doubtful; see the notes after them.", "values": {"gap_slope_with_pressure_meV_per_GPa": null, "gap_slope_with_log_volume_eV": null, "least_direct_gap_slope_with_log_volume_eV": -1.82, "hydrostatic_bulk_modulus_GPa": 86.3}, "structure": {"cell": {"a": 11.47, "b": 5.398, "c": 6.745}, "sites": [["Ti", "4c", 0.0528, 0.25, 0.1485], ["Se", "4c", 0.3455, 0.25, 0.977], ["O", "4a", 0, 0, 0], ["O", "4c", 0.2037, 0.25, 0.0048], ["O", "4c", 0.4019, 0.25, 0.2004], ["O", "8d", 0.119, 0.0025, 0.3605]], "relaxed_in": "r²SCAN", "starting_structure": "a guess, made by putting other elements into another crystal's structure, and relaxing or resizing it with learned potentials"}, "ground_state": {"method": "r²SCAN", "program": "dft", "energy_above_hull_meV_per_atom": 38, "band_gap_eV": 2.73, "magnetic_order": "none"}, "notes_on_the_results": {"notes": ["With 2% less and more volume (steps of 0.02 in ln V), and the shape and atoms relaxed, the pressure changes by +1.75 and −1.70 GPa, which is a bulk modulus of 86.3 GPa. Each 1% of volume changes a by 0.27%, b by 0.28% and c by 0.45%.", "The r²SCAN gap changes by +27 meV when squeezed and by −37 meV when stretched. Those make no single slope, as the bottom of the conduction bands moves to another k-point when squeezed. The squeezed side alone gives a dE/d ln V of −1.37 eV and the stretched side −1.85, and neither counts as a result.", "The least direct gap changes by +35 meV when squeezed and by −38 meV when stretched, so its dE/d ln V is −1.82 eV and its dE/dP is 21.1 meV per GPa.", "A small strain leads to a lower energy, so the structure may be unstable, and these results are for it with its symmetry kept.", "The remaining notes are on the crystal's structure and ground state.", "Another structure of this formula, one built by analogy with a form of TiSO₅, in space group C2/c, lies 19 meV per atom below the crystal."]}, "run_times": {"this_property": ["r²SCAN relaxation in a fixed cell, 8 runs (28 atoms, 108 k-points): from 23 s (2 steps) to 76 s (6 steps) on 16 vCPUs, summing to 5.8 min.", "r²SCAN single point with band energies, 3 runs (28 atoms, 24 k-points): from 14 s (bands at 29 k-points) to 18 s (bands at 30 k-points) on 16 vCPUs (Intel Xeon), summing to 47 s.", "Together these used 1.8 vCPU-hours."]}}